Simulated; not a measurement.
{"formula": "BaSrCaAu2", "space_group": "C2/m", "property": "Mössbauer parameters", "of": {"nucleus": "197Au"}, "method": {"name": "r²SCAN", "program": "dft", "known_error": "Those of linear gold(I) were 11 to 38% too small, and those of square-planar gold(III) up to 1.9 mm/s off, most of all where the measured one is near zero."}, "notes": ["Spin–orbit coupling is left out, which can move the gradients at and beside Au. In our tests it moved some heavy elements' by next to nothing, and Bi's in Bi₂Se₃ by over half.", "Where the asymmetry is near 1, the signs and Vzz's axis say little.", "The line was fitted to shifts from −1.47 to +2.45 mm/s, so one outside that range may be further off."], "structure": {"cell": {"a": 16.214, "b": 4.794, "c": 12.012, "beta": 129.93}, "sites": [["Ba", "4i", 0.0471, 0, 0.2294], ["Sr", "4i", 0.2626, 0, 0.8701], ["Ca", "4i", 0.3728, 0, 0.4563], ["Au", "4i", 0.2585, 0, 0.5898], ["Au", "4i", 0.4026, 0, 0.2301]], "relaxed_in": "r²SCAN", "starting_structure": "a calculated one from the Alexandria database"}, "values": {"sites": {"Au1": {"isomer_shift_mm_per_s": null, "quadrupole_splitting_mm_per_s": 1.5, "Vzz_1e21_V_per_m2": 14.0, "asymmetry": 0.23, "Vzz_axis": "at 60° to its shortest bond (to Ca)"}, "Au2": {"isomer_shift_mm_per_s": null, "quadrupole_splitting_mm_per_s": -1.16, "Vzz_1e21_V_per_m2": -9.93, "asymmetry": 0.82, "Vzz_axis": "towards a neighbouring Ca"}}}, "ground_state": {"method": "r²SCAN", "program": "dft", "energy_above_hull_meV_per_atom": 33, "magnetic_order": "none"}, "notes_on_the_results": {"notes": ["The parameters are for atoms at rest. Velocities are for the γ ray of 77.3 keV. The splitting has the sign of eQVzz, for the ground level's tabulated quadrupole moment Q of +547 mb (Stone, IAEA, INDC(NDS)-0833, 2021). A site's number counts its element's sites in the structure's order.", "At Au1 the isomer shift comes out as +7.13 mm/s.", "At Au2 the isomer shift comes out as +7.86 mm/s.", "By Löwdin's projections in the DFT code, Au1's d orbitals hold 9.71 electrons, and dxy + dx²−y² − (dxz + dyz)/2 − dz² is 0.00, with z along the axis of Vzz; Au2's d orbitals hold 9.70 electrons, and dxy + dx²−y² − (dxz + dyz)/2 − dz² is 0.00, with z along the axis of Vzz. These counts move charge from anions to cations, so they compare only between sites with like neighbours, and to about 0.03 electron. A positive imbalance makes Vzz more positive, but uneven p orbitals, which aren't counted, often outweigh it.", "The isomer shift is against a source in Pt, from the density at the nucleus by a straight line that is fitted to the measured shifts of 12 sites. It misses those by nearly a fifth of their range, so the shift isn't given as a value."]}, "run_times": {"this_property": ["r²SCAN single point with electric field gradients (10 atoms, 1,120 k-points): 58 s on 16 vCPUs (Intel Xeon).", "r²SCAN single point with electric field gradients on a coarser k-mesh as a check (10 atoms, 540 k-points): 2.2 min on 4 vCPUs (Intel Xeon).", "r²SCAN single point (10 atoms, 300 k-points): 24 s on 16 vCPUs (AMD EPYC).", "Together these used 31 vCPU-minutes."]}}